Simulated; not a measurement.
{"formula": "SmCdGa", "space_group": "P-62m", "property": "orbital make-up of the electronic states", "method": {"name": "r²SCAN, with Löwdin's projections of the states", "program": "our DFT code", "known_error": "In our tests on 61 crystals, our DFT code and VASP agreed within 0.05 eV on a centre and 1 point on a share nine times in ten, but another choice of orbitals often changes a share by 10 to 60% of itself, and typically moves a centre by 0.1 eV, or by 0.3 for an early metal's d and 0.7 for a metal's p."}, "notes": ["Our DFT code projects the states on free atoms' orbitals, made orthogonal by Löwdin's method, and our own script averages over energy, so counts and shares are approximate.", "A shell's centre is the mean energy of the middle 80% of its filled states, over all its element's atoms, and its marks are the means around their 10% and 90% points. Its count includes its share of the bonds, so a formally empty shell has one too.", "In our tests against measurement (in arXiv:1505.05245 and arXiv:2007.11150), r²SCAN put the d states of Zn and Cd 1.6 to 3.2 eV too high.", "Energies are from the Fermi level, and states are counted down to −17 eV. A shell may have gaps between its marks, so its centre is a mean and needn't be a level. Weight in a distant band can pull a mark far out, and the centre too.", "Densities of states are of both spins, and are converged to about 5%, except beside narrow peaks and in dips. Those at the Fermi level are averaged over about 0.1 eV, so beside a steep edge they take in its tail.", "The rest of the states lies in shells that aren't named, such as most elements' outer s, or in no orbital, as between the atoms. Most metals' empty p shells aren't projected on, so their neighbours' counts and shares take in part of that weight.", "The d shell of Sm is wide enough to take in part of the neighbours' states, so its weight in the filled states and at the Fermi level can be too high.", "The remaining notes are on the crystal's structure and ground state.", "Sm is calculated as trivalent, with its 4f electrons held in the core, so their moment and levels are left out. Its PAW file is pslibrary's, regenerated with an added f projector that was set by agreement with VASP."], "caution": "The crystal's structure or ground state is in some doubt; see the notes after the results.", "values": {"filled_shells": {"Sm 5d": {"electrons_per_atom": 2.3, "centre_eV": -2.08, "lower_mark_eV": -6.2, "upper_mark_eV": -0.6}, "Cd 4d": {"electrons_per_atom": 9.9, "centre_eV": -9.3, "lower_mark_eV": -9.6, "upper_mark_eV": -9.1}, "Ga 4s": {"electrons_per_atom": 1.3, "centre_eV": -6.38, "lower_mark_eV": -8.9, "upper_mark_eV": -3.2}, "Ga 4p": {"electrons_per_atom": 2.9, "centre_eV": -2.05, "lower_mark_eV": -5.3, "upper_mark_eV": -0.7}}, "states_at_the_fermi_level_per_eV_per_atom": 0.13, "mean_states_per_eV_per_atom_in_ranges_from_the_fermi_level": {"−1.5 to 0 eV": 0.58, "−0.3 to 0 eV": 0.12, "0 to 0.3 eV": 0.22, "0 to 1.5 eV": 0.53}, "shares_at_the_fermi_level_percent": {"Sm 5d": 66, "Ga 4p": 23, "Cd 4d": 1, "the rest": 9}, "states_at_the_fermi_level_per_eV_per_atom_of_its_element": {"Sm 5d": 0.25, "Cd 4d": 0.003, "Ga 4s": 0.002, "Ga 4p": 0.086}}, "structure": {"cell": {"a": 7.317, "c": 4.44}, "sites": [["Sm", "3f", 0.4217, 0, 0], ["Cd", "3g", 0.7521, 0, 0.5], ["Ga", "1a", 0, 0, 0], ["Ga", "2d", "1/3", "2/3", 0.5]], "relaxed_in": "r²SCAN", "starting_structure": "a calculated one from the Materials Project"}, "ground_state": {"method": "r²SCAN", "program": "our DFT code", "energy_above_hull_meV_per_atom": 0, "magnetic_order_without_4f_moments": "none"}, "notes_on_the_results": {"notes": ["Within 1.5 eV of the Fermi level the density of states, per eV and atom and averaged over about 0.1 eV, is highest (0.87) at −1.05 eV. It stays above half of that from −1.88 to −0.48 eV, which reaches beyond those 1.5 eV. Within 1.5 eV of the Fermi level it is lowest (0.10) at −0.10 eV.", "The remaining notes are on the crystal's structure and ground state.", "Only estimates put some other structures of this formula higher, so one may still be lower. They rest partly on a stored DFT result in VASP's r²SCAN, shifted by a fit to the scale of our DFT code's r²SCAN, and partly on a structure that a learned potential relaxed, and DFT didn't."]}, "run_times": {"this_property": ["Our DFT code, r²SCAN single point with density of states (9 atoms, 288 k-points, 1,815-point k-mesh for the density of states): 30 s on 16 vCPUs (AMD EPYC)."]}}